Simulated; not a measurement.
{"formula": "LaYAg2As4", "space_group": "P4mm", "property": "Bader charges", "method": {"name": "r²SCAN, with Bader's analysis of the density", "program": "our DFT code", "known_error": "In our tests on over 100 crystals, our DFT code's and VASP's mean charges of an element differed by 0.01 e in the median, and by about 0.3 e at most, in perchlorates, where our DFT code's match a calculation with all the electrons."}, "notes": ["Sites are numbered by element in the order of the structure's list, and are given only where an element's atoms differ by 0.05 e or more.", "A Bader charge is not an oxidation state: in a salt it's usually smaller, and in an alloy it also counts how the atoms share the space.", "Our own script averages the atoms' charges, and gives any maximum of the density on a bond between two like atoms of a non-metal or metalloid to those atoms.", "Electrons between the atoms, as in an electride, count as an atom's unless the density has a maximum there."], "structure": {"cell": {"a": 4.019, "c": 10.688}, "sites": [["La", "1a", 0, 0, 0], ["Y", "1b", 0.5, 0.5, 0.454], ["Ag", "2c", 0.5, 0, 0.7196], ["As", "1a", 0, 0, 0.5419], ["As", "1b", 0.5, 0.5, 0.8958], ["As", "2c", 0.5, 0, 0.2354]], "relaxed_in": "r²SCAN", "starting_structure": "a calculated one from the Open Quantum Materials Database"}, "values": {"mean_charges_e": {"La": 1.6, "Y": 1.79, "Ag": 0.02, "As": -0.86}, "charges_of_unlike_sites_e": {"As1": -1.12, "As2": -1.04, "As3": -0.63}, "mean_basin_volumes_Å3": {"La": 21.4, "Y": 15.5, "Ag": 18.1, "As": 24.9}}, "ground_state": {"method": "r²SCAN", "program": "our DFT code", "energy_above_hull_meV_per_atom": 44, "magnetic_order": "none"}, "run_times": {"this_property": ["Our DFT code, r²SCAN single point with Bader charges (8 atoms, 486 k-points): 26 s on 4 vCPUs (AMD EPYC)."]}}